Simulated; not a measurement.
{"material": "NaTa₀.₅Sb₀.₅O₃/K₀.₅Ag₀.₅TaO₃ on BiAl₀.₇₅Sc₀.₂₅O₃(001)", "family": "junctions of perovskite oxides", "design": {"substrate": "BiAl0.75Sc0.25O3", "face": "001", "first": "NaTa0.5Sb0.5O3", "second": "K0.5Ag0.5TaO3"}, "junction": "NaTa₀.₅Sb₀.₅O₃/K₀.₅Ag₀.₅TaO₃ on BiAl₀.₇₅Sc₀.₂₅O₃(001)", "structure": "perovskite", "substrate": "BiAl₀.₇₅Sc₀.₂₅O₃", "face": "(001)", "method": {"program": "dft", "version": "0.2.0 for most permittivities and relaxations of superlattices", "settings": "PAW at 520 eV. Each layer is relaxed in r²SCAN as a strained bulk crystal. Its band edges are those of a dielectric-dependent hybrid, which is PBE0 with its share of exact exchange set once to the inverse of the layer's electronic permittivity in r²SCAN. r²SCAN adds the shifts from a finer k-mesh and from spin–orbit coupling. The potentials at the atoms of an r²SCAN superlattice line up the two layers, whose middles are held while the interfaces relax, and the barriers are the mean of its two interfaces'."}, "check_against_measurements": {"summary": "The barrier for holes was compared with five measured junctions (Schafranek et al., 2011; Treske et al., 2015; Baniecki et al., 2017; Kim et al., 2019; Hoffmann et al., 2026), which are too few for a verdict. Two of the five are photoemission values that their authors think 0.3 and 0.4 eV too small, and two more junctions were left out since laboratories disagree. Its mean error was 0.58 eV in a value, more than the measured values' mean size of 0.34 eV, and 0.43 eV in a change between two junctions, which beats predicting no change (0.73 eV) only through one of the five. Two barriers calculated as 1.1 eV were measured as 0.16 and 0.30 eV, and one calculated as −0.54 eV as 0.15 eV. HSE06, which hadn't been chosen beforehand, did better on the same five, with 0.37 eV in a value and 0.16 eV in a change. The barrier for electrons did worse than predicting no change, with a mean error of 1.2 eV on six junctions, whose values were derived from valence offsets and gaps, or from tunnelling fits that their authors call underestimates (Kim et al., 2017 and 2019; Cho et al., 2021). Alloys and the gaps are unchecked.", "properties": {"barrier for holes": {"bar": "missed, with too few cases, an error in a change of 0.43 eV, against a bar of 0.35 and 0.73 for predicting no change, and an error in a value of 0.58 eV, against a bar of 0.17", "least_change_taken_as_resolved": "0.75 eV"}}, "failed": {"barrier for electrons": "an error in a change of 0.83 eV, against a bar of 0.13 and 0.27 for predicting no change"}}, "warnings": "An alloy is one small ordered cell, the interfaces are undoped, and the atoms don't vibrate. Whether a layer could be grown, or would relax its strain, separate or take another structure, is untested. Each bulk layer keeps a centre of inversion, so a ferroelectric is calculated unpolarised. The superlattice's free planes can polarise. In five junctions with a titanate, barring their moves in the plane changed the r²SCAN line-up by up to 0.05 eV. Relaxed in the DFT code's r²SCAN, eleven alloys' lattice constants lay from 0.1% below to 0.8% above the interpolated ones, so an alloy's strains can be out by that much. Two B cations in equal amounts are in rock-salt order, whose gap may be far from a random alloy's. The layers share an AO plane at one interface and a BO₂ plane at the other, and the barriers are the mean of the two. Those planes leave no charge even where the cations' valences differ, so any electron gas is left out.", "definitions": "The barrier for electrons is the second layer's conduction edge less the first's, and that for holes is the first's valence edge less the second's. Of the four methods, the last is the result, and the only one that the check against measurements speaks of. The substrate only sets the lattice in the plane. Strain is positive under tension, against a lattice that in an alloy is interpolated linearly between calculated ones.", "barriers_from_the_first_layer_into_the_second_eV": {"r²SCAN": {"electrons": -0.812, "holes": -0.761}, "HSE06": {"electrons": -0.843, "holes": -0.739}, "dielectric-dependent hybrid": {"electrons": -1.019, "holes": -1.147}, "that hybrid with spin–orbit coupling": {"electrons": -1.089, "holes": -1.19}}, "calculated_alignment": "straddling (type I)", "layers": [{"material": "NaTa₀.₅Sb₀.₅O₃", "is_an_ordered_model_of_an_alloy": true, "strains_along_the_cell_vectors_in_the_plane_percent": [-0.38, -0.38], "principal_strains_in_the_plane_percent": [-0.38, -0.38], "strain_along_the_growth_percent": 0.34, "mean_bonds_A": {"Ta–O": 1.975, "Sb–O": 1.97}, "mean_B_O_B_angles_degrees": {"in the plane": 154.6, "across the plane": 156.8}, "electronic_permittivity_r2scan": 4.03, "share_of_exact_exchange": 0.248, "orbitals_of_the_edges_r2scan": {"valence": {"O 2p": 0.999}, "conduction": {"O 2s": 0.141, "O 2p": 0.163, "Ta 6s": 0.007, "Ta 5d": 0.391, "Sb 5s": 0.298}}, "gap_eV": {"r²SCAN": 3.743, "HSE06": 4.808, "dielectric-dependent hybrid": 5.554, "that hybrid with spin–orbit coupling": 5.525}, "structure_before_relaxing_A": {"symbols": ["O", "O", "O", "O", "O", "O", "O", "O", "O", "O", "O", "O", "Ta", "Sb", "Sb", "Ta", "Na", "Na", "Na", "Na"], "cell": [[5.437, 0.0, 0.0], [0.0, 5.437, 0.0], [0.0, 0.0, 7.736875]], "positions": [[1.223325, 1.495175, -0.193416], [3.941825, 1.223325, 0.193416], [1.495175, 4.213675, -0.193416], [4.213675, 3.941825, 0.193416], [0.271858, 0.0, 1.934219], [2.446642, 2.7185, 1.934219], [1.223325, 1.495175, 4.061854], [3.941825, 1.223325, 3.675021], [1.495175, 4.213675, 4.061854], [4.213675, 3.941825, 3.675021], [-0.271858, 0.0, 5.802656], [2.990358, 2.7185, 5.802656], [0.0, 0.0, 0.0], [2.7185, 2.7185, 0.0], [0.0, 0.0, 3.868437], [2.7185, 2.7185, 3.868437], [2.7185, 0.0, 1.934219], [0.0, 2.7185, 1.934219], [2.7185, 0.0, 5.802656], [0.0, 2.7185, 5.802656]]}, "structure_after_relaxing_A": {"symbols": ["O", "O", "O", "O", "O", "O", "O", "O", "O", "O", "O", "O", "Ta", "Sb", "Sb", "Ta", "Na", "Na", "Na", "Na"], "cell": [[5.437, 0.0, 0.0], [0.0, 5.437, 0.0], [0.001597, 0.0, 7.745566]], "positions": [[1.130369, 1.590815, 7.460231], [3.841302, 1.130084, 0.2792], [1.597295, 4.306916, 7.466366], [4.308228, 3.846185, 0.285335], [0.387982, 0.084348, 1.938236], [2.331316, 2.802848, 1.934547], [1.123601, 1.588416, 4.151983], [3.84807, 1.127685, 3.587448], [1.590527, 4.309315, 4.158118], [4.314996, 3.848584, 3.593583], [5.050614, -0.084348, 5.80733], [3.107281, 2.634152, 5.811019], [-0.0, -0.0, -0.0], [2.7185, 2.7185, -0.0], [0.000798, -0.0, 3.872783], [2.719298, 2.7185, 3.872783], [2.737141, -0.150401, 1.933649], [-0.017842, 2.568099, 1.939134], [2.701456, 0.150401, 5.811917], [0.019439, 2.868901, 5.806432]]}}, {"material": "K₀.₅Ag₀.₅TaO₃", "is_an_ordered_model_of_an_alloy": true, "strains_along_the_cell_vectors_in_the_plane_percent": [-2.88, -2.88], "principal_strains_in_the_plane_percent": [-2.88, -2.88], "strain_along_the_growth_percent": 1.63, "mean_bonds_A": {"Ta–O": 1.973}, "mean_B_O_B_angles_degrees": {"in the plane": 161.2, "across the plane": 169.0}, "electronic_permittivity_r2scan": 5.41, "share_of_exact_exchange": 0.185, "orbitals_of_the_edges_r2scan": {"valence": {"O 2p": 0.468, "Ag 4d": 0.531}, "conduction": {"O 2p": 0.013, "Ta 5d": 0.962, "Ag 4d": 0.025}}, "gap_eV": {"r²SCAN": 2.17, "HSE06": 3.226, "dielectric-dependent hybrid": 3.387, "that hybrid with spin–orbit coupling": 3.246}, "structure_before_relaxing_A": {"symbols": ["O", "O", "O", "O", "O", "O", "O", "O", "O", "O", "O", "O", "Ta", "Ta", "Ta", "Ta", "K", "Ag", "K", "Ag"], "cell": [[5.437, 0.0, 0.0], [0.0, 5.437, 0.0], [0.0, 0.0, 8.056841]], "positions": [[1.223325, 1.495175, -0.201415], [3.941825, 1.223325, 0.201415], [1.495175, 4.213675, -0.201415], [4.213675, 3.941825, 0.201415], [0.271858, 0.0, 2.01421], [2.446642, 2.7185, 2.01421], [1.223325, 1.495175, 4.229835], [3.941825, 1.223325, 3.827005], [1.495175, 4.213675, 4.229835], [4.213675, 3.941825, 3.827005], [-0.271858, 0.0, 6.042631], [2.990358, 2.7185, 6.042631], [0.0, 0.0, 0.0], [2.7185, 2.7185, 0.0], [0.0, 0.0, 4.02842], [2.7185, 2.7185, 4.02842], [2.7185, 0.0, 2.01421], [0.0, 2.7185, 2.01421], [2.7185, 0.0, 6.042631], [0.0, 2.7185, 6.042631]]}, "structure_after_relaxing_A": {"symbols": ["O", "O", "O", "O", "O", "O", "O", "O", "O", "O", "O", "O", "Ta", "Ta", "Ta", "Ta", "K", "Ag", "K", "Ag"], "cell": [[5.437, 0.0, 0.0], [0.0, 5.437, 0.0], [0.0, 0.0, 8.046328]], "positions": [[1.161665, 1.556837, 7.830238], [3.876149, 1.15765, 9e-06], [1.560851, 4.27935, 8.046319], [4.275335, 3.880163, 0.21609], [0.098539, 0.167285, 2.011582], [2.551177, 2.619985, 2.011582], [1.161665, 1.556837, 4.239254], [3.876149, 1.15765, 4.023155], [1.560851, 4.27935, 4.023173], [4.275335, 3.880163, 3.807074], [5.338461, -0.167285, 6.034746], [2.885823, 2.817015, 6.034746], [0.0, -0.0, 0.0], [2.7185, 2.7185, 0.0], [0.0, -0.0, 4.023164], [2.7185, 2.7185, 4.023164], [2.7605, -0.041999, 2.011582], [0.029399, 2.68908, 2.011582], [2.6765, 0.041999, 6.034746], [-0.029399, 2.74792, 6.034746]]}}], "superlattice": {"thicknesses_A": {"K₀.₅Ag₀.₅TaO₃": 22.1, "NaTa₀.₅Sb₀.₅O₃": 25.2}, "atoms_held": [1, 3, 6, 8, 11, 14, 17, 20, 23, 26, 29, 31, 34, 36, 39, 42, 45, 48, 51, 53, 56, 59, 63, 66, 70, 73, 76, 79, 82, 85, 89, 92, 95, 98, 102, 105, 108, 111, 115, 118], "structure_before_relaxing_A": {"symbols": ["O", "O", "O", "O", "O", "O", "O", "O", "O", "O", "O", "O", "O", "O", "O", "O", "O", "O", "O", "O", "O", "O", "O", "O", "O", "O", "O", "O", "O", "O", "O", "O", "O", "Ta", "Ta", "Ta", "Ta", "Ta", "Ta", "Ta", "Ta", "Ta", "Ta", "Ta", "K", "K", "K", "Ag", "Ag", "Ag", "K", "K", "Ag", "Ag", "Ag", "O", "O", "O", "O", "O", "O", "O", "O", "O", "O", "O", "O", "O", "O", "O", "O", "O", "O", "O", "O", "O", "O", "O", "O", "O", "O", "O", "O", "O", "O", "O", "O", "O", "O", "O", "O", "O", "O", "O", "Ta", "Ta", "Ta", "Sb", "Sb", "Sb", "Sb", "Sb", "Sb", "Sb", "Ta", "Ta", "Ta", "Na", "Na", "Na", "Na", "Na", "Na", "Na", "Na", "Na", "Na", "Na", "Na", "Na"], "cell": [[5.437, 0.0, 0.0], [0.0, 5.437, 0.0], [0.00519, 0.0, 47.300492]], "positions": [[1.166855, 1.556837, 47.084402], [1.161665, 1.556837, 7.830238], [1.161665, 1.556837, 15.876566], [3.876149, 1.15765, 8.046337], [3.876149, 1.15765, 16.092665], [1.566041, 4.27935, 47.300483], [1.560851, 4.27935, 8.046319], [1.560851, 4.27935, 16.092647], [4.275335, 3.880163, 8.262418], [4.275335, 3.880163, 16.308746], [0.098539, 0.167285, 2.011582], [0.098539, 0.167285, 10.05791], [0.098539, 0.167285, 18.104238], [2.551177, 2.619985, 2.011582], [2.551177, 2.619985, 10.05791], [2.551177, 2.619985, 18.104238], [1.161665, 1.556837, 4.239254], [1.161665, 1.556837, 12.285582], [1.161665, 1.556837, 20.33191], [3.876149, 1.15765, 4.023155], [3.876149, 1.15765, 12.069483], [3.876149, 1.15765, 20.115811], [1.560851, 4.27935, 4.023173], [1.560851, 4.27935, 12.069501], [1.560851, 4.27935, 20.115829], [4.275335, 3.880163, 3.807074], [4.275335, 3.880163, 11.853402], [4.275335, 3.880163, 19.89973], [5.338461, 5.269715, 6.034746], [5.338461, 5.269715, 14.081074], [2.885823, 2.817015, 6.034746], [2.885823, 2.817015, 14.081074], [2.885823, 2.817015, 22.127402], [0.0, 0.0, 0.0], [5.437, 0.0, 8.046328], [5.437, 0.0, 16.092656], [2.7185, 2.7185, 8.046328], [2.7185, 2.7185, 16.092656], [5.437, 0.0, 4.023164], [5.437, 0.0, 12.069492], [5.437, 0.0, 20.11582], [2.7185, 2.7185, 4.023164], [2.7185, 2.7185, 12.069492], [2.7185, 2.7185, 20.11582], [2.7605, 5.395001, 2.011582], [2.7605, 5.395001, 10.05791], [2.7605, 5.395001, 18.104238], [0.029399, 2.68908, 2.011582], [0.029399, 2.68908, 10.05791], [0.029399, 2.68908, 18.104238], [2.6765, 0.041999, 6.034746], [2.6765, 0.041999, 14.081074], [5.407601, 2.74792, 6.034746], [5.407601, 2.74792, 14.081074], [5.407601, 2.74792, 22.127402], [1.129171, 1.590815, 23.778459], [1.130768, 1.590815, 31.524025], [1.132365, 1.590815, 39.269591], [3.841701, 1.130084, 24.342994], [3.843298, 1.130084, 32.08856], [3.844895, 1.130084, 39.834126], [3.841302, 1.130084, 0.2792], [1.596097, 4.306916, 23.784594], [1.597694, 4.306916, 31.53016], [1.599291, 4.306916, 39.275726], [4.308627, 3.846185, 24.349129], [4.310224, 3.846185, 32.094695], [4.311821, 3.846185, 39.840261], [4.308228, 3.846185, 0.285335], [0.388381, 0.084348, 26.00203], [0.389978, 0.084348, 33.747596], [0.391575, 0.084348, 41.493162], [2.331715, 2.802848, 25.998341], [2.333312, 2.802848, 33.743906], [2.334909, 2.802848, 41.489473], [1.124, 1.588416, 28.215777], [1.125597, 1.588416, 35.961342], [1.127194, 1.588416, 43.706909], [3.848469, 1.127685, 27.651242], [3.850066, 1.127685, 35.396808], [3.851663, 1.127685, 43.142374], [1.590926, 4.309315, 28.221912], [1.592523, 4.309315, 35.967478], [1.59412, 4.309315, 43.713044], [4.315395, 3.848584, 27.657377], [4.316992, 3.848584, 35.402942], [4.318589, 3.848584, 43.148509], [5.049416, 5.352652, 22.125558], [5.051013, 5.352652, 29.871124], [5.05261, 5.352652, 37.61669], [5.054207, 5.352652, 45.362256], [3.10768, 2.634152, 29.874813], [3.109277, 2.634152, 37.620378], [3.110874, 2.634152, 45.365945], [5.437399, 0.0, 24.063794], [5.438996, 0.0, 31.80936], [5.440593, 0.0, 39.554926], [2.718899, 2.7185, 24.063794], [2.720496, 2.7185, 31.80936], [2.722093, 2.7185, 39.554926], [2.7185, 2.7185, 0.0], [5.438197, 0.0, 27.936577], [5.439794, 0.0, 35.682143], [5.441391, 0.0, 43.427709], [2.719697, 2.7185, 27.936577], [2.721294, 2.7185, 35.682143], [2.722891, 2.7185, 43.427709], [2.73754, 5.286599, 25.997443], [2.739137, 5.286599, 33.743008], [2.740734, 5.286599, 41.488574], [5.419557, 2.568099, 26.002928], [5.421154, 2.568099, 33.748494], [5.422751, 2.568099, 41.49406], [2.700258, 0.150401, 22.130145], [2.701855, 0.150401, 29.875711], [2.703452, 0.150401, 37.621277], [2.705049, 0.150401, 45.366843], [0.019838, 2.868901, 29.870226], [0.021435, 2.868901, 37.615792], [0.023032, 2.868901, 45.361358]]}, "structure_after_relaxing_A": {"symbols": ["O", "O", "O", "O", "O", "O", "O", "O", "O", "O", "O", "O", "O", "O", "O", "O", "O", "O", "O", "O", "O", "O", "O", "O", "O", "O", "O", "O", "O", "O", "O", "O", "O", "Ta", "Ta", "Ta", "Ta", "Ta", "Ta", "Ta", "Ta", "Ta", "Ta", "Ta", "K", "K", "K", "Ag", "Ag", "Ag", "K", "K", "Ag", "Ag", "Ag", "O", "O", "O", "O", "O", "O", "O", "O", "O", "O", "O", "O", "O", "O", "O", "O", "O", "O", "O", "O", "O", "O", "O", "O", "O", "O", "O", "O", "O", "O", "O", "O", "O", "O", "O", "O", "O", "O", "O", "Ta", "Ta", "Ta", "Sb", "Sb", "Sb", "Sb", "Sb", "Sb", "Sb", "Ta", "Ta", "Ta", "Na", "Na", "Na", "Na", "Na", "Na", "Na", "Na", "Na", "Na", "Na", "Na", "Na"], "cell": [[5.437, 0.0, 0.0], [0.0, 5.437, 0.0], [0.00519, 0.0, 47.300492]], "positions": [[1.185497, 1.550843, 47.047741], [1.161665, 1.556837, 7.830238], [1.1601, 1.554718, 15.866294], [3.876149, 1.15765, 8.046337], [3.874624, 1.159158, 16.107285], [1.601383, 4.290846, 47.144045], [1.560851, 4.27935, 8.046319], [1.559029, 4.278415, 16.087849], [4.275335, 3.880163, 8.262418], [4.268509, 3.881044, 16.30409], [0.13459, 0.144294, 2.022436], [0.098539, 0.167285, 10.05791], [0.114438, 0.158022, 18.101722], [2.484387, 2.635934, 2.014796], [2.551177, 2.619985, 10.05791], [2.52362, 2.631546, 18.110554], [1.160148, 1.553789, 4.262612], [1.161665, 1.556837, 12.285582], [1.164257, 1.550194, 20.322378], [3.877364, 1.163053, 4.002396], [3.876149, 1.15765, 12.069483], [3.839106, 1.104871, 20.118947], [1.557027, 4.278339, 4.047607], [1.560851, 4.27935, 12.069501], [1.612662, 4.314268, 20.250402], [4.261706, 3.887613, 3.819448], [4.275335, 3.880163, 11.853402], [4.320315, 3.83291, 19.817274], [5.331346, 5.270998, 6.040548], [5.338461, 5.269715, 14.081074], [2.889785, 2.81189, 6.031031], [2.885823, 2.817015, 14.081074], [3.020855, 2.778033, 22.090842], [0.002481, 0.010383, 0.010569], [5.437, 0.0, 8.046328], [5.435489, -0.004709, 16.09618], [2.7185, 2.7185, 8.046328], [2.714096, 2.716158, 16.089308], [5.438207, -0.004732, 4.023485], [5.437, 0.0, 12.069492], [5.431651, -0.009965, 20.117437], [2.712631, 2.715794, 4.033372], [2.7185, 2.7185, 12.069492], [2.732363, 2.713973, 20.111573], [2.753195, 5.373148, 2.011186], [2.7605, 5.395001, 10.05791], [2.752848, 5.382835, 18.112037], [0.019218, 2.666869, 2.038577], [0.029399, 2.68908, 10.05791], [0.036269, 2.664125, 18.083298], [2.6792, 0.043476, 6.035084], [2.6765, 0.041999, 14.081074], [5.404911, 2.75045, 6.041215], [5.407601, 2.74792, 14.081074], [5.446929, 2.777583, 22.069468], [1.13889, 1.602501, 23.773547], [1.130768, 1.590815, 31.524025], [1.131707, 1.592647, 39.264395], [3.846108, 1.129776, 24.238453], [3.843298, 1.130084, 32.08856], [3.840577, 1.124508, 39.825217], [3.867724, 1.136967, 0.061333], [1.654328, 4.358842, 23.879955], [1.597694, 4.306916, 31.53016], [1.601823, 4.308045, 39.287234], [4.317425, 3.857341, 24.37834], [4.310224, 3.846185, 32.094695], [4.316916, 3.843269, 39.839441], [4.326375, 3.832597, 0.287883], [0.361537, 0.119757, 25.99961], [0.389978, 0.084348, 33.747596], [0.378177, 0.109091, 41.491308], [2.359265, 2.754553, 25.990335], [2.333312, 2.802848, 33.743906], [2.350597, 2.779234, 41.490759], [1.119852, 1.593653, 28.218258], [1.125597, 1.588416, 35.961342], [1.126711, 1.601285, 43.718316], [3.839952, 1.117496, 27.6682], [3.850066, 1.127685, 35.396808], [3.852937, 1.121275, 43.207649], [1.594592, 4.312213, 28.192884], [1.592523, 4.309315, 35.967478], [1.624581, 4.336899, 43.656926], [4.320604, 3.843744, 27.655262], [4.316992, 3.848584, 35.402942], [4.337239, 3.842017, 43.143728], [5.183544, 5.282241, 22.088324], [5.057236, 5.34602, 29.870544], [5.05261, 5.352652, 37.61669], [5.134453, 5.290899, 45.368001], [3.104565, 2.640885, 29.873711], [3.109277, 2.634152, 37.620378], [3.05946, 2.73833, 45.374986], [5.453558, -0.015416, 24.05441], [5.438996, 0.0, 31.80936], [5.439949, 0.002361, 39.553081], [2.730424, 2.730897, 24.049817], [2.720496, 2.7185, 31.80936], [2.72442, 2.717466, 39.555405], [2.733253, 2.717457, 0.026965], [5.43692, 0.002048, 27.935879], [5.439794, 0.0, 35.682143], [5.454878, -0.000998, 43.426514], [2.723485, 2.716151, 27.933403], [2.721294, 2.7185, 35.682143], [2.726679, 2.727343, 43.434567], [2.736787, 5.312468, 25.976712], [2.739137, 5.286599, 33.743008], [2.742837, 5.297385, 41.502434], [5.439645, 2.570718, 26.0104], [5.421154, 2.568099, 33.748494], [5.434388, 2.573559, 41.491041], [2.725729, 0.083768, 22.085495], [2.701456, 0.146341, 29.86851], [2.703452, 0.150401, 37.621277], [2.730228, 0.109539, 45.371157], [0.019362, 2.868934, 29.871756], [0.021435, 2.868901, 37.615792], [0.006111, 2.837459, 45.38555]]}}, "run_times": ["r²SCAN relaxation of a strained layer in the DFT code, 4 runs (20 atoms): 24 to 42 s each on 16 vCPUs (AMD EPYC, Intel Xeon).", "r²SCAN bands and permittivity of a strained layer in the DFT code, 2 runs (20 atoms): 50 to 52 s each on 16 vCPUs (AMD EPYC).", "r²SCAN, HSE06, dielectric-dependent hybrid and spin–orbit levels of a strained layer in the DFT code, 2 runs (20 atoms): 119 to 121 s each on 16 vCPUs (AMD EPYC).", "r²SCAN relaxation of the superlattice (120 atoms): 430 s on 16 vCPUs (Intel Xeon)."]}